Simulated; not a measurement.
{"formula": "C14H18Cl2N2", "space_group": "C2", "property": "Bader charges", "method": {"name": "r²SCAN+rVV10, with Bader's analysis of the density", "program": "our DFT code", "known_error": "In our tests on over 100 crystals, our DFT code's and VASP's mean charges of an element differed by 0.01 e in the median, and by about 0.3 e at most, in perchlorates, where our DFT code's match a calculation with all the electrons."}, "notes": ["Sites are numbered by element in the order of the structure's list, and are given only where an element's atoms differ by 0.05 e or more.", "A Bader charge is not an oxidation state: in a salt it's usually smaller, and in an alloy it also counts how the atoms share the space.", "Our own script averages the atoms' charges, and gives any maximum of the density on a bond between two like atoms of a non-metal or metalloid to those atoms.", "The remaining notes are on the crystal's structure and ground state.", "In a crystal of molecules, the gap in r²SCAN+rVV10 was typically 35 to 45% narrower than by G₀W₀ in our tests."], "values": {"mean_charges_e": {"C": 0.02, "H": 0.2, "N": -1.19, "Cl": -0.76}, "charges_of_unlike_sites_e": {"C1": -0.01, "C2": -0.03, "C3": -0.03, "C4": 0.0, "C5": -0.01, "C6": -0.02, "C7": 0.24, "H1": 0.02, "H2": 0.05, "H3": 0.05, "H4": 0.03, "H5": 0.1, "H6": 0.1, "H7": 0.49, "H8": 0.49, "H9": 0.5}, "mean_basin_volumes_Å3": {"C": 10.5, "H": 5.0, "N": 13.5, "Cl": 34.8}}, "structure": {"cell": {"a": 23.865, "b": 6.107, "c": 4.735, "beta": 101.58}, "sites": [["C", "4c", 0.0299, 0, 0.4765], ["C", "4c", 0.047, 0.8284, 0.3178], ["C", "4c", 0.0566, 0.3416, 0.7817], ["C", "4c", 0.0702, 0.1608, 0.5926], ["C", "4c", 0.1018, 0.8166, 0.2619], ["C", "4c", 0.1254, 0.1489, 0.5366], ["C", "4c", 0.1402, 0.9801, 0.3707], ["H", "4c", 0.0109, 0.3544, 0.7734], ["H", "4c", 0.0162, 0.7024, 0.2355], ["H", "4c", 0.0777, 0.3112, 1.0058], ["H", "4c", 0.0726, 0.4981, 0.719], ["H", "4c", 0.1148, 0.6832, 0.1388], ["H", "4c", 0.1566, 0.2734, 0.624], ["H", "4c", 0.2042, 0.8397, 0.1913], ["H", "4c", 0.2054, 0.1172, 0.1983], ["H", "4c", 0.2288, 0.974, 0.5003], ["N", "4c", 0.1975, 0.9767, 0.3082], ["Cl", "4c", 0.2131, 0.4715, 0.1205]], "relaxed_in": "r²SCAN+rVV10", "starting_structure": "a measured one from the Crystallography Open Database"}, "ground_state": {"method": "r²SCAN+rVV10", "program": "our DFT code", "energy_above_hull_meV_per_atom": 131, "magnetic_order": "none"}, "run_times": {"this_property": ["Our DFT code, r²SCAN+rVV10 single point with Bader charges (36 atoms, 120 k-points): 33 s on 16 vCPUs (Intel Xeon)."]}}